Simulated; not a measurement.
{"material": "amorphous Zr₇₄Ta₂₁La₅ oxide", "family": "amorphous high-κ oxides", "design": {"base": "Zr", "second": "Ta", "second_percent": 21, "third": "La", "third_percent": 5, "fourth": null, "fourth_percent": 0, "nitrogen": 0}, "nominal_atomic_percent": {"La": 1.62, "O": 67.53, "Ta": 6.82, "Zr": 24.03}, "method": "One cell of this glass, which learned potentials quenched from the melt and DFT then relaxed. One cell's values scatter about the glass's. Springs kept the hot anions from pairing. So fast a quench leaves more disorder than a real glass has, and the composition may really crystallise or unmix. VASP then calculated the cells in r²SCAN+rVV10 at one k-point, without spin. A cell counts as relaxed if no force is over 0.15 eV/Å. A learned potential proposes how the ions follow a strain or a field, and directions in which it slides are pinned. That can leave one cell's modulus a fifth too high. The moduli are Voigt's averages, an upper bound. Neighbours are counted within 1.32 times the cation's usual distance to its three nearest anions, and their means are over the cations. The mean bond length averages each kind of bond's median. The formation energy is from the elements' crystals and molecules, whose runs had their own cutoff and k-meshes, with no correction. The electrons' responses are plain r²SCAN's. The spectrum is of independent electrons on a finer mesh, with the empty bands raised by HSE06's shift. Tauc's line is fitted where α is 30,000 to 200,000 per cm, and no gap is given where it ends well below the cells' lowest transitions. The index is at 633 nm, from ε∞ in a finite field, with that spectrum's dispersion.", "check_against_measurements": {"summary": "Against measurements on dense films and bulk glasses of oxides and oxynitrides, this method's mean error, and its root-mean-square error in a change, were: density 1% low and 5% (45 cases); Young's modulus 18% low and 21% (29 cases); index 1% high and 3% (34 cases); dielectric constant κ 3% low and 37% (76 cases); Tauc gap 13% low and 23% (31 cases, and 1 with no value). Over amorphous materials of all sorts, they were 1% high and 2% for 50 bond lengths, and 1% high and 13% for 53 coordination numbers. No formation energy or thermal conductivity was compared.", "properties": {"density": {"bar": "met", "least_change_taken_as_resolved": "12%"}, "Young's modulus": {"bar": "missed, with an error in a change of 21% (23% among films), against a bar of 11% and 64% for predicting no change", "least_change_taken_as_resolved": "26%"}, "refractive index": {"bar": "missed, with an error in a change of 4.1% among films, against a bar of 3.5% and 19% for predicting no change", "least_change_taken_as_resolved": "7%"}, "dielectric constant κ": {"bar": "missed, with an error in a change of 37% (45% among films), against a bar of 15% and 90% for predicting no change", "least_change_taken_as_resolved": "57%"}, "Tauc gap": {"bar": "missed, with an error in a change of 23%, against a bar of 9% and 39% for predicting no change", "least_change_taken_as_resolved": "26%"}, "mean bond length": {"bar": "missed, with an error in a change of 2.7% among films, against a bar of 2% and 22% for predicting no change", "least_change_taken_as_resolved": "4%"}, "mean coordination number": {"bar": "missed, with an error in a change of 13% (15% among films), against a bar of 10% and 69% for predicting no change", "least_change_taken_as_resolved": "17%"}}}, "known_limit": "In the comparison with measurements, five of nine films with much La or Zr had a calculated κ of 1.6 to 1.8 times the measured one, though two of LaLuO₃ had a third too little. So a rise in κ that comes from adding either may not be real.", "atoms_in_the_cell": {"La": 2, "O": 66, "Ta": 6, "Zr": 24}, "density_g_per_cm3": 6.283, "youngs_modulus_gpa": 147.416, "mean_coordination": 6.719, "mean_bond_length_angstrom": 2.147, "formation_energy_ev_per_atom": -3.552, "static_dielectric_constant": 23.83, "refractive_index": 2.21, "tauc_gap_ev": 4.879, "bulk_modulus_gpa": 146.705, "shear_modulus_gpa": 55.314, "electronic_dielectric_constant": 4.708, "hse06_gap_between_levels_at_gamma_ev": 4.886, "failures": [], "structure_from_the_learned_potential": {"cubic_cell_side_angstrom": 10.713, "positions_angstrom": {"La": [[4.396, 3.756, 6.894], [0.377, 10.07, 5.754]], "O": [[8.516, 7.703, 0.208], [8.493, 10.426, 1.326], [2.294, 5.215, 6.188], [0.022, 0.506, 10.26], [10.128, 0.226, 3.76], [7.612, 2.083, 1.647], [9.546, 7.127, 3.126], [3.558, 5.971, 3.806], [10.136, 2.033, 1.485], [0.372, 7.295, 0.189], [10.093, 3.787, 7.051], [5.506, 5.47, 8.448], [6.943, 8.711, 2.074], [4.573, 9.805, 1.324], [8.486, 10.302, 9.437], [4.544, 9.471, 8.815], [6.026, 6.054, 2.446], [0.699, 7.513, 6.532], [4.138, 8.13, 4.399], [1.455, 8.423, 4.008], [2.738, 10.462, 5.108], [6.856, 8.435, 8.097], [6.352, 0.662, 10.417], [7.598, 5.362, 0.474], [5.572, 7.175, 6.266], [8.394, 2.165, 5.283], [7.462, 0.856, 7.168], [2.591, 8.385, 1.691], [1.158, 5.693, 3.549], [6.992, 3.493, 7.326], [5.518, 4.9, 5.118], [1.966, 2.59, 6.95], [3.559, 3.629, 9.308], [8.29, 6.785, 6.589], [0.79, 5.679, 8.89], [5.501, 7.587, 10.523], [5.021, 0.092, 3.616], [10.316, 5.14, 1.514], [10.204, 1.141, 7.4], [4.581, 1.665, 5.669], [2.691, 1.079, 10.217], [8.755, 5.405, 8.81], [2.353, 5.793, 1.16], [1.97, 10.557, 7.606], [1.66, 9.166, 9.868], [10.173, 5.415, 5.282], [10.545, 9.127, 1.782], [2.472, 0.743, 2.536], [10.153, 7.978, 8.673], [3.235, 7.014, 9.498], [7.018, 7.681, 4.317], [4.853, 1.275, 8.25], [8.432, 2.639, 9.228], [7.559, 0.209, 3.592], [4.412, 3.952, 2.504], [2.184, 3.305, 1.291], [8.777, 9.28, 5.388], [10.515, 3.321, 3.886], [6.09, 2.497, 3.762], [2.505, 3.249, 4.137], [5.821, 9.952, 6.251], [5.925, 3.499, 10.647], [8.141, 4.273, 3.129], [4.916, 1.733, 1.546], [0.825, 3.032, 9.851], [3.171, 7.935, 7.046]], "Ta": [[8.677, 2.451, 7.201], [9.753, 5.177, 3.402], [5.421, 6.537, 4.333], [6.806, 7.171, 1.019], [7.314, 8.272, 6.121], [2.662, 4.678, 2.679]], "Zr": [[3.305, 9.593, 3.235], [6.296, 0.136, 1.832], [6.548, 0.99, 5.198], [6.399, 3.731, 2.02], [4.064, 1.976, 3.478], [9.607, 6.003, 10.524], [1.019, 3.781, 5.593], [4.565, 1.943, 10.181], [7.022, 4.395, 9.18], [8.758, 1.274, 0.01], [8.914, 9.273, 3.067], [1.326, 1.498, 1.021], [4.958, 7.417, 8.194], [10.07, 9.18, 10.364], [9.968, 6.039, 7.211], [1.54, 7.674, 8.509], [0.891, 7.37, 2.142], [2.063, 4.563, 10.158], [9.086, 1.888, 3.264], [3.53, 8.84, 10.622], [1.171, 1.504, 8.506], [6.583, 10.425, 8.594], [2.388, 7.099, 5.273], [3.84, 10.629, 6.784]]}}, "structure_relaxed_by_dft": {"cubic_cell_side_angstrom": 10.68, "positions_angstrom": {"La": [[4.376, 3.719, 6.873], [0.377, 10.035, 5.736]], "O": [[8.488, 7.68, 0.211], [8.488, 10.367, 1.29], [2.295, 5.214, 6.191], [0.014, 0.519, 10.221], [10.113, 0.226, 3.739], [7.588, 2.058, 1.63], [9.494, 7.096, 3.114], [3.543, 5.946, 3.828], [10.1, 2.042, 1.472], [0.387, 7.284, 0.18], [10.057, 3.784, 7.036], [5.461, 5.442, 8.409], [6.906, 8.69, 2.058], [4.561, 9.784, 1.318], [8.466, 10.275, 9.383], [4.528, 9.456, 8.788], [6.026, 6.026, 2.438], [0.696, 7.529, 6.512], [4.144, 8.108, 4.371], [1.455, 8.394, 3.99], [2.735, 10.423, 5.096], [6.828, 8.391, 8.089], [6.333, 0.662, 10.381], [7.577, 5.34, 0.458], [5.555, 7.136, 6.24], [8.37, 2.163, 5.259], [7.429, 0.856, 7.141], [2.586, 8.364, 1.677], [1.158, 5.672, 3.535], [6.957, 3.476, 7.303], [5.503, 4.858, 5.091], [1.946, 2.553, 6.921], [3.535, 3.607, 9.283], [8.248, 6.756, 6.547], [0.774, 5.663, 8.87], [5.463, 7.569, 10.487], [5.023, 0.08, 3.612], [10.317, 5.13, 1.495], [10.16, 1.135, 7.369], [4.569, 1.643, 5.645], [2.685, 1.031, 10.203], [8.715, 5.397, 8.767], [2.38, 5.789, 1.162], [1.941, 10.49, 7.599], [1.627, 9.162, 9.849], [10.163, 5.413, 5.262], [10.52, 9.1, 1.782], [2.471, 0.752, 2.545], [10.089, 7.921, 8.654], [3.203, 6.997, 9.461], [6.996, 7.688, 4.291], [4.818, 1.27, 8.22], [8.409, 2.656, 9.197], [7.555, 0.197, 3.571], [4.411, 3.942, 2.514], [2.195, 3.295, 1.291], [8.754, 9.26, 5.376], [10.5, 3.303, 3.878], [6.099, 2.467, 3.738], [2.509, 3.246, 4.149], [5.804, 9.898, 6.239], [5.898, 3.491, 10.615], [8.13, 4.243, 3.1], [4.891, 1.732, 1.544], [0.833, 3.01, 9.841], [3.175, 7.969, 7.024]], "Ta": [[8.651, 2.449, 7.171], [9.738, 5.156, 3.384], [5.412, 6.506, 4.318], [6.782, 7.144, 1.008], [7.281, 8.262, 6.1], [2.661, 4.657, 2.68]], "Zr": [[3.3, 9.57, 3.221], [6.283, 0.135, 1.823], [6.527, 0.973, 5.174], [6.381, 3.719, 2.004], [4.056, 1.968, 3.488], [9.588, 5.993, 10.471], [1.018, 3.779, 5.586], [4.541, 1.932, 10.16], [6.995, 4.388, 9.15], [8.72, 1.286, 0.0], [8.875, 9.226, 3.058], [1.317, 1.492, 1.025], [4.941, 7.383, 8.172], [10.02, 9.168, 10.361], [9.928, 6.046, 7.185], [1.512, 7.68, 8.493], [0.903, 7.346, 2.13], [2.057, 4.576, 10.133], [9.06, 1.88, 3.254], [3.512, 8.841, 10.584], [1.154, 1.484, 8.497], [6.564, 10.386, 8.566], [2.398, 7.1, 5.272], [3.815, 10.562, 6.792]]}}, "run_times": ["melt and quench on the learned potential PET-MAD-S 1.6 (with VASP's single points, to correct its pressure), 6 runs (98 to 101 atoms): 7,234 to 8,376 s each on 4 vCPUs (AMD EPYC).", "r²SCAN+rVV10 relaxation in VASP, 6 runs (98 to 101 atoms): 321 to 787 s each on 16 vCPUs (AMD EPYC, Intel Xeon).", "r²SCAN response to a field in VASP, 4 runs (98 to 101 atoms): 1,695 to 3,286 s each on 16 vCPUs (AMD EPYC, Intel Xeon).", "r²SCAN+rVV10 force constants in VASP, 4 runs (98 to 101 atoms): 345 to 959 s each on 16 vCPUs (AMD EPYC, Intel Xeon).", "r²SCAN+rVV10 elastic constants in VASP, 6 runs (98 to 101 atoms): 629 to 1,714 s each on 16 vCPUs (AMD EPYC, Intel Xeon).", "HSE06 levels in VASP, 4 runs (98 to 101 atoms): 165 to 301 s each on 16 vCPUs (AMD EPYC, Intel Xeon).", "r²SCAN optical spectrum in VASP, 4 runs (98 to 101 atoms): 589 to 1,275 s each on 16 vCPUs (AMD EPYC)."]}